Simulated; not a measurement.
{"formula": "Ca2NbWN5", "space_group": "Cmc2_1", "property": "refractive index and optical absorption", "method": {"name": "r²SCAN by independent particles, moved to HSE06's gap, without excitons, local fields, phonons or spin–orbit coupling", "program": "dft", "known_error": "In our tests on 54 crystals with direct gaps over 1.2 eV, it missed the refractive index measured below the gap by 3% on average, while Abbe numbers were about a quarter too high, and absorption near the edge was often only half the measured."}, "notes": ["If p, d or f levels of W form a band edge, spin–orbit coupling mixes them, which can brighten a weak or forbidden transition, though not one that parity forbids.", "The onsets share the error of HSE06's gap. In our tests on 150 semiconductors to which it gave 1 to 4 eV, HSE06 missed the measured gap by 0.3 eV on average, and was up to about 1 eV too narrow in ionic ones.", "Coordinates of k are in the reciprocal axes of the conventional cell.", "The remaining notes are on the crystal's structure and ground state.", "The gap in r²SCAN is typically 20 to 30% too narrow, by our tests."], "structure": {"cell": {"a": 3.298, "b": 13.641, "c": 10.892}, "sites": [["Ca", "4a", 0, 0.0937, 0], ["Ca", "4a", 0, 0.1448, 0.3408], ["Nb", "4a", 0, 0.2271, 0.6178], ["W", "4a", 0, 0.4465, 0.2276], ["N", "4a", 0, 0.0441, 0.6389], ["N", "4a", 0, 0.2778, 0.0076], ["N", "4a", 0, 0.3137, 0.261], ["N", "4a", 0, 0.3587, 0.6596], ["N", "4a", 0, 0.4961, 0.8764]], "relaxed_in": "r²SCAN", "starting_structure": "a calculated one from the Alexandria database"}, "values": {"refractive_index_at_long_wavelengths": 2.63, "electronic_permittivity": 6.93, "refractive_index_at_589_nm": 2.82, "refractive_index_at_589_nm_by_polarisation": {"along a": 2.98, "along b": 2.88, "along c": 2.58}, "birefringence_at_long_wavelengths": 0.292, "birefringence_at_589_nm": 0.399, "abbe_number": 10, "onset_of_direct_absorption_at_1_per_μm_eV": 2.93, "onset_above_band_gap_eV": 0.17, "onset_of_direct_absorption_at_10_per_μm_eV": 3.14, "direct_absorption_at_589_nm_per_μm": 0, "efficiency_of_an_ideal_solar_cell_0.5_μm_thick_by_direct_absorption_percent": 4.9}, "ground_state": {"method": "r²SCAN", "program": "dft", "energy_above_hull_meV_per_atom": 41, "magnetic_order": "none"}, "notes_on_the_results": {"notes": ["Every transition is moved up by 0.69 eV, which makes the least direct gap 2.93 eV, as in HSE06. The band gap in HSE06 is 2.76 eV, and without phonons nothing is absorbed between the two.", "The transition across r²SCAN's least direct gap, at a point near k = (0.2, 0.51, 0), is weak: its Kane energy 2|p|²/m is 0.22 eV, as a mean over polarisations (0.29 along a, 0.29 along b and 0.09 along c). The first transition at that point whose mean Kane energy is 1 eV or more lies 1.65 eV higher.", "The polarisations' onsets lie close together: their spread, from where one reaches 1 per μm to where all do, is 0.02 eV.", "Up to 10 eV, the mean ε₂, smoothed by 0.1 eV, has peaks of 8.4 at 4.6 eV, 9.2 at 5.5 eV, 7.8 at 7.2 eV and 7.5 at 8.1 eV.", "Sunlight (AM1.5G) offers 3.4 mA/cm² above the band gap of 2.76 eV, of which a film 500 nm thick on a mirror, with no reflection at its front, absorbs 2.2 by direct transitions. With only the radiative loss of a perfect absorber with that gap, a film's efficiency would be 4.9%."]}, "run_times": {"this_property": ["HSE06 single point with band energies (18 atoms, 81 k-points, bands at 8 k-points): 45 s on 16 vCPUs (AMD EPYC).", "r²SCAN single point with independent-particle optics (18 atoms, 80 k-points, 40-point k-mesh for the optics, 166 bands, k·p interpolation between the k-points): 1.8 min on 4 vCPUs (Intel Xeon).", "r²SCAN single point with independent-particle optics (18 atoms, 80 k-points, 1 k-point for the optics, 66 empty bands): 44 s on 4 vCPUs (Intel Xeon).", "Together these used 22 vCPU-minutes."]}}